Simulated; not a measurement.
{"formula": "Nb2VPt", "space_group": "P4_2/mmc", "property": "magnetocrystalline anisotropy and orbital moments", "method": {"name": "r²SCAN with spin–orbit coupling, in the projected form, by second variation, summed by tetrahedra", "program": "dft", "known_error": "On 20 ferromagnetic metals in our tests, given their measured structures and orders, it had the measured easy direction for 16 and the anisotropy constant within a factor of two for 10, but another order can reverse its sign. r²SCAN has no unique form for spins that can tilt. On 60 random magnets with small cells, in the DFT code but with smearing, older PAW data and coarser k-meshes, the spin–orbit part in its multicollinear form, which we trust less, differed from the projected form's by a median of 21%, and had the other sign for 6. In the projected form, second variation came within 10% of self-consistent runs for 56 of the 58 of those that had both."}, "notes": ["With so heavy an element, second variation can be a third off a self-consistent result.", "The anisotropy is for 0 K, and includes the dipolar energy. We haven't tested the orbital moments against measurements.", "The remaining notes are on the crystal's structure and ground state.", "r²SCAN can give a metal moments that are too large, or that the real one lacks, and can choose the wrong order."], "structure": {"cell": {"a": 5.089, "c": 5.068}, "sites": [["Nb", "4j", 0.2506, 0, 0], ["V", "2f", 0.5, 0.5, 0.25], ["Pt", "2c", 0, 0.5, 0]], "relaxed_in": "r²SCAN", "starting_structure": "a calculated one from the Open Quantum Materials Database"}, "values": {"anisotropy_constant_MJ_per_m3": 2.04, "anisotropy_energy_meV_per_magnetic_atom": 0.84, "easy_axis": "c", "direction_is_clear_of_the_k_point_error": true, "orbital_moments_μB": {"spins along c": {"V": 0.009}, "spins along a": {"V": -0.014}}}, "ground_state": {"method": "r²SCAN", "program": "dft", "energy_above_hull_meV_per_atom": 24, "magnetic_order": "antiferromagnetic"}, "notes_on_the_results": {"notes": ["In the calculated order, spins are opposed in all of the V–V pairs at 2.53 Å. The real crystal's pattern can be another.", "Spin–orbit coupling is added to the collinear state by second variation. In r²SCAN the spin moments within atomic spheres are V ±1.55 μB.", "The easy axis is c. Spins at right angles to it, along a, cost 0.84 meV per magnetic atom more, so K = 2.04 MJ/m³, to within about 0.17 from the k-points and how they are summed.", "In meV per magnetic atom, the energy along a less that along c is made of +0.80 from spin–orbit coupling in second variation with smearing, +0.07 from removing the smearing and −0.03 from the dipolar fields between the atoms (without a sample's shape). Half the change in each element's spin–orbit energy is Nb −0.14, V +0.01, Pt +0.82. That splits what two elements cause together equally between them, and would add up to the first part if second order were exact.", "Orbital moments are means over a site's atoms, projected on orthogonalised (Löwdin) atomic orbitals, in second variation, and positive where parallel to the atom's spin.", "The dipolar part is summed over the spin density of the run without spin–orbit coupling. It leaves out each atom's field on itself, taking an atom to be all the points that lie nearest to it.", "In its projected form, r²SCAN sees the spin density only along the direction that is being tested, so a tilt of the spins away from that direction has no exchange field.", "The finest k-mesh has 7,776 points. The directions' energies are summed on it by tetrahedra, which have no smearing but converge more slowly with the k-mesh. The density, the spin and orbital moments and the elements' shares have a Gaussian smearing of 0.1 eV. The PAW data and the cutoff, of 627 eV, are the defaults of the DFT code."]}, "run_times": {"this_property": ["r²SCAN single point (8 atoms, 288 k-points, spin-polarised): 59 s on 4 vCPUs (Intel Xeon).", "NumPy and SciPy, dipolar sum over the spin density: 8 s on 4 vCPUs (Intel Xeon).", "r²SCAN single point with force-theorem magnetic anisotropy, continued from the converged state, 2 runs (8 atoms, 288 k-points, spin-polarised): 7.6 min (2,304-point k-mesh for the non-self-consistent bands) and 21 min (7,776-point k-mesh for the non-self-consistent bands) on 4 vCPUs (Intel Xeon).", "Together these used 2.0 vCPU-hours."]}}